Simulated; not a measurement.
{"series": "X–H + H₂O → X–OH + H₂ (X is the site's own atom), at the dangling bond that H114 leaves in a stack of HfO₂/SiO₂ on Si(001), and in stacks of the same bonding, by the channel's share of Ge", "what_changes": "the channel's share of Ge", "about": "These values are gathered from the members' own records, and the series may have further members that aren't given here. A pair of members is compared in the methods that have both. The methods disagree on it if two put it in opposite orders, each by more than any stated margin, and it's otherwise too close to tell if one is within that margin. Signs are counted likewise. A percentage is null where the mean size is within the margin. Agreement between methods doesn't show that they're right.", "quantities": [{"quantity": "the barrier from the start, in eV", "methods_and_checks": ["Plane-wave PAW DFT, with waves that fade out about a cutoff of 510 eV and end at 561, the one k-point (¼, ¼, ¼) and 0.01 eV of Gaussian smearing. A learned potential proposed each route, and r²SCAN and HSE06 each relaxed its ends and its elastic band, unless a member's note says otherwise. The other hybrids are single points on HSE06's path, and the other functionals on r²SCAN's. Each member has its own lowest route, so the partner atoms can differ, as well as what the series changes. A route has a start and an end. Each is this route's own local minimum, with the reactants or the products side by side, and their lowest form can lie well under it. Against 10 measured activation energies of H₂'s reaction with dangling bonds and of the H's loss, with zero-point terms, HSE06 was 0.35 eV off on average (16% of their size). That missed our marks, but beat predicting no change between like cases. The others' mean misses were: HISS 0.36 eV (17%), r²SCAN 0.39 eV (18%). At the Si and Ge of a channel, its barriers counted from H₂ in the gas were on average 0.33 eV too low (21%), and its energies to free an H atom 0.48 eV too high (18%). Some of the measured barriers count from H₂ dissolved in the oxide, which could move that first error by 0.1 eV (6%) either way. Those are all in Si, SiGe, SiC or SiO₂, and no other material's, passivant's or step's energy was checked."], "members": [{"member": "0%: a dangling bond on Si, backed by two Si and one O, with Si", "note": "In HSE06 the molecule starts bonded to Hf266, 1.16 eV under the separated parts, so the barrier from the start includes freeing it from there. In r²SCAN the path passes a well of at least 0.24 eV, so it is more than one step, and only one of its tops was climbed. In r²SCAN another route's end, with the products placed otherwise, lies 0.60 eV under this one's, so the barrier from there is that much higher.", "HSE06": 2.41, "HISS": 2.6, "r²SCAN": 2.41, "r²SCAN+rVV10": 2.43, "RPBE": 2.26}, {"member": "25%: a dangling bond on Si, backed by two Ge and one O, with Si₀.₇₅Ge₀.₂₅", "note": "In HSE06 the molecule starts bonded to Hf266, 1.16 eV under the separated parts, so the barrier from the start includes freeing it from there. In HSE06 the path passes a well of at least 0.22 eV, so it is more than one step, and only one of its tops was climbed. In r²SCAN another route's end, with the products placed otherwise, lies 0.59 eV under this one's, so the barrier from there is that much higher.", "HSE06": 2.43, "HISS": 2.62, "r²SCAN": 2.42, "r²SCAN+rVV10": 2.44, "RPBE": 2.28}, {"member": "50%: a dangling bond on Si, backed by one Ge, one O and one Si, with Si₀.₅Ge₀.₅", "note": "In HSE06 the molecule starts bonded to Hf266, 1.16 eV under the separated parts, so the barrier from the start includes freeing it from there. In r²SCAN another route's end, with the products placed otherwise, lies 0.54 eV under this one's, so the barrier from there is that much higher.", "HSE06": 2.39, "HISS": 2.59, "r²SCAN": 2.39, "r²SCAN+rVV10": 2.41, "RPBE": 2.23}], "agreement": {"margin": 0.05, "all methods": {"on_each_member's_sign": {"agree": 3, "disagree": 0}, "on_each_pair's_order": {"agree": 0, "disagree": 0, "too_close_to_tell": 3}}, "HISS against HSE06": {"on_each_member's_sign": {"agree": 3, "disagree": 0}, "on_each_pair's_order": {"agree": 0, "disagree": 0, "too_close_to_tell": 3}, "mean_difference": 0.193, "mean_absolute_difference_as_percent_of_the_mean_size": 8.0, "mean_absolute_difference_in_changes_between_members_as_percent_of_their_mean_size": null}, "r²SCAN against HSE06": {"on_each_member's_sign": {"agree": 3, "disagree": 0}, "on_each_pair's_order": {"agree": 0, "disagree": 0, "too_close_to_tell": 3}, "mean_difference": -0.00333, "mean_absolute_difference_as_percent_of_the_mean_size": 0.1, "mean_absolute_difference_in_changes_between_members_as_percent_of_their_mean_size": null}, "r²SCAN+rVV10 against HSE06": {"on_each_member's_sign": {"agree": 3, "disagree": 0}, "on_each_pair's_order": {"agree": 0, "disagree": 0, "too_close_to_tell": 3}, "mean_difference": 0.0167, "mean_absolute_difference_as_percent_of_the_mean_size": 0.7, "mean_absolute_difference_in_changes_between_members_as_percent_of_their_mean_size": null}, "RPBE against HSE06": {"on_each_member's_sign": {"agree": 3, "disagree": 0}, "on_each_pair's_order": {"agree": 0, "disagree": 0, "too_close_to_tell": 3}, "mean_difference": -0.153, "mean_absolute_difference_as_percent_of_the_mean_size": 6.4, "mean_absolute_difference_in_changes_between_members_as_percent_of_their_mean_size": null}}}, {"quantity": "the reverse barrier, in eV", "methods_and_checks": ["Plane-wave PAW DFT, with waves that fade out about a cutoff of 510 eV and end at 561, the one k-point (¼, ¼, ¼) and 0.01 eV of Gaussian smearing. A learned potential proposed each route, and r²SCAN and HSE06 each relaxed its ends and its elastic band, unless a member's note says otherwise. The other hybrids are single points on HSE06's path, and the other functionals on r²SCAN's. Each member has its own lowest route, so the partner atoms can differ, as well as what the series changes. A route has a start and an end. Each is this route's own local minimum, with the reactants or the products side by side, and their lowest form can lie well under it. Against 10 measured activation energies of H₂'s reaction with dangling bonds and of the H's loss, with zero-point terms, HSE06 was 0.35 eV off on average (16% of their size). That missed our marks, but beat predicting no change between like cases. The others' mean misses were: HISS 0.36 eV (17%), r²SCAN 0.39 eV (18%). At the Si and Ge of a channel, its barriers counted from H₂ in the gas were on average 0.33 eV too low (21%), and its energies to free an H atom 0.48 eV too high (18%). Some of the measured barriers count from H₂ dissolved in the oxide, which could move that first error by 0.1 eV (6%) either way. Those are all in Si, SiGe, SiC or SiO₂, and no other material's, passivant's or step's energy was checked."], "members": [{"member": "0%: a dangling bond on Si, backed by two Si and one O, with Si", "note": "In HSE06 the molecule starts bonded to Hf266, 1.16 eV under the separated parts, so the barrier from the start includes freeing it from there. In r²SCAN the path passes a well of at least 0.24 eV, so it is more than one step, and only one of its tops was climbed. In r²SCAN another route's end, with the products placed otherwise, lies 0.60 eV under this one's, so the barrier from there is that much higher.", "HSE06": 1.4, "HISS": 1.53, "r²SCAN": 1.41, "r²SCAN+rVV10": 1.4, "RPBE": 1.33}, {"member": "25%: a dangling bond on Si, backed by two Ge and one O, with Si₀.₇₅Ge₀.₂₅", "note": "In HSE06 the molecule starts bonded to Hf266, 1.16 eV under the separated parts, so the barrier from the start includes freeing it from there. In HSE06 the path passes a well of at least 0.22 eV, so it is more than one step, and only one of its tops was climbed. In r²SCAN another route's end, with the products placed otherwise, lies 0.59 eV under this one's, so the barrier from there is that much higher.", "HSE06": 1.44, "HISS": 1.58, "r²SCAN": 1.44, "r²SCAN+rVV10": 1.44, "RPBE": 1.37}, {"member": "50%: a dangling bond on Si, backed by one Ge, one O and one Si, with Si₀.₅Ge₀.₅", "note": "In HSE06 the molecule starts bonded to Hf266, 1.16 eV under the separated parts, so the barrier from the start includes freeing it from there. In r²SCAN another route's end, with the products placed otherwise, lies 0.54 eV under this one's, so the barrier from there is that much higher.", "HSE06": 1.41, "HISS": 1.56, "r²SCAN": 1.43, "r²SCAN+rVV10": 1.43, "RPBE": 1.3}], "agreement": {"margin": 0.05, "all methods": {"on_each_member's_sign": {"agree": 3, "disagree": 0}, "on_each_pair's_order": {"agree": 0, "disagree": 0, "too_close_to_tell": 3}}, "HISS against HSE06": {"on_each_member's_sign": {"agree": 3, "disagree": 0}, "on_each_pair's_order": {"agree": 0, "disagree": 0, "too_close_to_tell": 3}, "mean_difference": 0.14, "mean_absolute_difference_as_percent_of_the_mean_size": 9.9, "mean_absolute_difference_in_changes_between_members_as_percent_of_their_mean_size": null}, "r²SCAN against HSE06": {"on_each_member's_sign": {"agree": 3, "disagree": 0}, "on_each_pair's_order": {"agree": 0, "disagree": 0, "too_close_to_tell": 3}, "mean_difference": 0.01, "mean_absolute_difference_as_percent_of_the_mean_size": 0.7, "mean_absolute_difference_in_changes_between_members_as_percent_of_their_mean_size": null}, "r²SCAN+rVV10 against HSE06": {"on_each_member's_sign": {"agree": 3, "disagree": 0}, "on_each_pair's_order": {"agree": 0, "disagree": 0, "too_close_to_tell": 3}, "mean_difference": 0.00667, "mean_absolute_difference_as_percent_of_the_mean_size": 0.5, "mean_absolute_difference_in_changes_between_members_as_percent_of_their_mean_size": null}, "RPBE against HSE06": {"on_each_member's_sign": {"agree": 3, "disagree": 0}, "on_each_pair's_order": {"agree": 0, "disagree": 0, "too_close_to_tell": 3}, "mean_difference": -0.0833, "mean_absolute_difference_as_percent_of_the_mean_size": 5.9, "mean_absolute_difference_in_changes_between_members_as_percent_of_their_mean_size": null}}}, {"quantity": "the reaction energy, in eV", "methods_and_checks": ["Plane-wave PAW DFT, with waves that fade out about a cutoff of 510 eV and end at 561, the one k-point (¼, ¼, ¼) and 0.01 eV of Gaussian smearing. A learned potential proposed each route, and r²SCAN and HSE06 each relaxed its ends and its elastic band, unless a member's note says otherwise. The other hybrids are single points on HSE06's path, and the other functionals on r²SCAN's. Each member has its own lowest route, so the partner atoms can differ, as well as what the series changes. A route has a start and an end. Each is this route's own local minimum, with the reactants or the products side by side, and their lowest form can lie well under it. Against 10 measured activation energies of H₂'s reaction with dangling bonds and of the H's loss, with zero-point terms, HSE06 was 0.35 eV off on average (16% of their size). That missed our marks, but beat predicting no change between like cases. The others' mean misses were: HISS 0.36 eV (17%), r²SCAN 0.39 eV (18%). At the Si and Ge of a channel, its barriers counted from H₂ in the gas were on average 0.33 eV too low (21%), and its energies to free an H atom 0.48 eV too high (18%). Some of the measured barriers count from H₂ dissolved in the oxide, which could move that first error by 0.1 eV (6%) either way. Those are all in Si, SiGe, SiC or SiO₂, and no other material's, passivant's or step's energy was checked."], "members": [{"member": "0%: a dangling bond on Si, backed by two Si and one O, with Si", "note": "In HSE06 the molecule starts bonded to Hf266, 1.16 eV under the separated parts, so the barrier from the start includes freeing it from there. In r²SCAN the path passes a well of at least 0.24 eV, so it is more than one step, and only one of its tops was climbed. In r²SCAN another route's end, with the products placed otherwise, lies 0.60 eV under this one's, so the barrier from there is that much higher.", "HSE06": 1.01, "HISS": 1.06, "r²SCAN": 1.0, "r²SCAN+rVV10": 1.03, "RPBE": 0.93}, {"member": "25%: a dangling bond on Si, backed by two Ge and one O, with Si₀.₇₅Ge₀.₂₅", "note": "In HSE06 the molecule starts bonded to Hf266, 1.16 eV under the separated parts, so the barrier from the start includes freeing it from there. In HSE06 the path passes a well of at least 0.22 eV, so it is more than one step, and only one of its tops was climbed. In r²SCAN another route's end, with the products placed otherwise, lies 0.59 eV under this one's, so the barrier from there is that much higher.", "HSE06": 0.99, "HISS": 1.05, "r²SCAN": 0.98, "r²SCAN+rVV10": 1.0, "RPBE": 0.91}, {"member": "50%: a dangling bond on Si, backed by one Ge, one O and one Si, with Si₀.₅Ge₀.₅", "note": "In HSE06 the molecule starts bonded to Hf266, 1.16 eV under the separated parts, so the barrier from the start includes freeing it from there. In r²SCAN another route's end, with the products placed otherwise, lies 0.54 eV under this one's, so the barrier from there is that much higher.", "HSE06": 0.98, "HISS": 1.03, "r²SCAN": 0.95, "r²SCAN+rVV10": 0.98, "RPBE": 0.93}], "agreement": {"margin": 0.05, "all methods": {"on_each_member's_sign": {"agree": 3, "disagree": 0}, "on_each_pair's_order": {"agree": 0, "disagree": 0, "too_close_to_tell": 3}}, "HISS against HSE06": {"on_each_member's_sign": {"agree": 3, "disagree": 0}, "on_each_pair's_order": {"agree": 0, "disagree": 0, "too_close_to_tell": 3}, "mean_difference": 0.0533, "mean_absolute_difference_as_percent_of_the_mean_size": 5.4, "mean_absolute_difference_in_changes_between_members_as_percent_of_their_mean_size": null}, "r²SCAN against HSE06": {"on_each_member's_sign": {"agree": 3, "disagree": 0}, "on_each_pair's_order": {"agree": 0, "disagree": 0, "too_close_to_tell": 3}, "mean_difference": -0.0167, "mean_absolute_difference_as_percent_of_the_mean_size": 1.7, "mean_absolute_difference_in_changes_between_members_as_percent_of_their_mean_size": null}, "r²SCAN+rVV10 against HSE06": {"on_each_member's_sign": {"agree": 3, "disagree": 0}, "on_each_pair's_order": {"agree": 0, "disagree": 0, "too_close_to_tell": 3}, "mean_difference": 0.01, "mean_absolute_difference_as_percent_of_the_mean_size": 1.0, "mean_absolute_difference_in_changes_between_members_as_percent_of_their_mean_size": null}, "RPBE against HSE06": {"on_each_member's_sign": {"agree": 3, "disagree": 0}, "on_each_pair's_order": {"agree": 0, "disagree": 0, "too_close_to_tell": 3}, "mean_difference": -0.07, "mean_absolute_difference_as_percent_of_the_mean_size": 7.0, "mean_absolute_difference_in_changes_between_members_as_percent_of_their_mean_size": null}}}, {"quantity": "the top's height over the separated reactants, with the site neutral, any molecule in the gas and any carrier at the band edge of the material that each member names, in eV", "methods_and_checks": ["Plane-wave PAW DFT, with waves that fade out about a cutoff of 510 eV and end at 561, the one k-point (¼, ¼, ¼) and 0.01 eV of Gaussian smearing. A learned potential proposed each route, and r²SCAN and HSE06 each relaxed its ends and its elastic band, unless a member's note says otherwise. The other hybrids are single points on HSE06's path, and the other functionals on r²SCAN's. Each member has its own lowest route, so the partner atoms can differ, as well as what the series changes. A route has a start and an end. Each is this route's own local minimum, with the reactants or the products side by side, and their lowest form can lie well under it. Against 10 measured activation energies of H₂'s reaction with dangling bonds and of the H's loss, with zero-point terms, HSE06 was 0.35 eV off on average (16% of their size). That missed our marks, but beat predicting no change between like cases. The others' mean misses were: HISS 0.36 eV (17%), r²SCAN 0.39 eV (18%). At the Si and Ge of a channel, its barriers counted from H₂ in the gas were on average 0.33 eV too low (21%), and its energies to free an H atom 0.48 eV too high (18%). Some of the measured barriers count from H₂ dissolved in the oxide, which could move that first error by 0.1 eV (6%) either way. Those are all in Si, SiGe, SiC or SiO₂, and no other material's, passivant's or step's energy was checked."], "members": [{"member": "0%: a dangling bond on Si, backed by two Si and one O, with Si", "note": "In HSE06 the molecule starts bonded to Hf266, 1.16 eV under the separated parts, so the barrier from the start includes freeing it from there. In r²SCAN the path passes a well of at least 0.24 eV, so it is more than one step, and only one of its tops was climbed. In r²SCAN another route's end, with the products placed otherwise, lies 0.60 eV under this one's, so the barrier from there is that much higher.", "HSE06": 1.25, "HISS": 1.3, "r²SCAN": 1.05, "r²SCAN+rVV10": 0.85, "RPBE": 1.59}, {"member": "25%: a dangling bond on Si, backed by two Ge and one O, with Si₀.₇₅Ge₀.₂₅", "note": "In HSE06 the molecule starts bonded to Hf266, 1.16 eV under the separated parts, so the barrier from the start includes freeing it from there. In HSE06 the path passes a well of at least 0.22 eV, so it is more than one step, and only one of its tops was climbed. In r²SCAN another route's end, with the products placed otherwise, lies 0.59 eV under this one's, so the barrier from there is that much higher.", "HSE06": 1.27, "HISS": 1.33, "r²SCAN": 1.06, "r²SCAN+rVV10": 0.86, "RPBE": 1.61}, {"member": "50%: a dangling bond on Si, backed by one Ge, one O and one Si, with Si₀.₅Ge₀.₅", "note": "In HSE06 the molecule starts bonded to Hf266, 1.16 eV under the separated parts, so the barrier from the start includes freeing it from there. In r²SCAN another route's end, with the products placed otherwise, lies 0.54 eV under this one's, so the barrier from there is that much higher.", "HSE06": 1.23, "HISS": 1.29, "r²SCAN": 1.03, "r²SCAN+rVV10": 0.83, "RPBE": 1.55}], "agreement": {"margin": 0.05, "all methods": {"on_each_member's_sign": {"agree": 3, "disagree": 0}, "on_each_pair's_order": {"agree": 0, "disagree": 0, "too_close_to_tell": 3}}, "HISS against HSE06": {"on_each_member's_sign": {"agree": 3, "disagree": 0}, "on_each_pair's_order": {"agree": 0, "disagree": 0, "too_close_to_tell": 3}, "mean_difference": 0.0567, "mean_absolute_difference_as_percent_of_the_mean_size": 4.5, "mean_absolute_difference_in_changes_between_members_as_percent_of_their_mean_size": null}, "r²SCAN against HSE06": {"on_each_member's_sign": {"agree": 3, "disagree": 0}, "on_each_pair's_order": {"agree": 0, "disagree": 0, "too_close_to_tell": 3}, "mean_difference": -0.203, "mean_absolute_difference_as_percent_of_the_mean_size": 16.3, "mean_absolute_difference_in_changes_between_members_as_percent_of_their_mean_size": null}, "r²SCAN+rVV10 against HSE06": {"on_each_member's_sign": {"agree": 3, "disagree": 0}, "on_each_pair's_order": {"agree": 0, "disagree": 0, "too_close_to_tell": 3}, "mean_difference": -0.403, "mean_absolute_difference_as_percent_of_the_mean_size": 32.3, "mean_absolute_difference_in_changes_between_members_as_percent_of_their_mean_size": null}, "RPBE against HSE06": {"on_each_member's_sign": {"agree": 3, "disagree": 0}, "on_each_pair's_order": {"agree": 0, "disagree": 0, "too_close_to_tell": 3}, "mean_difference": 0.333, "mean_absolute_difference_as_percent_of_the_mean_size": 26.7, "mean_absolute_difference_in_changes_between_members_as_percent_of_their_mean_size": null}}}]}